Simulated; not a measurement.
{"formula": "La2NiCoO6", "space_group": "P2_1/c", "property": "electric field gradients and quadrupole couplings", "method": {"name": "r²SCAN+U (U = 2.4 eV on Ni and 2.3 eV on Co)", "program": "our DFT code", "known_error": "In our tests on 74 crystals, none a known magnet or with a U, 83 quadrupole couplings lay typically 10% from the measured ones, but small ones can be far off, and in four salts with nearly degenerate d orbitals Fe's Mössbauer splittings were mostly 1.6 to 3 times too large."}, "notes": ["The gradients are for atoms at rest. Vzz is the tensor's principal value of largest size. A coupling is the size of eQVzz/h, for the isotope's tabulated quadrupole moment Q (Stone, IAEA, INDC(NDS)-0833, 2021). A site's number counts its element's sites in the structure's order.", "The gradient at Ni is less sure than the known error says. In our repeats of gradients over 0.3 × 10²¹ V/m² that passed our other checks, our DFT code's and VASP's sizes differed by over a quarter at 17 of 48 sites of Ni and 12 of 44 of Ir, against 4% of all others.", "The gradients are those of the magnetic state, whose order, uneven filling of the orbitals or slight distortion can give a site a gradient or an asymmetry that the structure's symmetry forbids. Where it makes a site's atoms differ, the largest is given. An NQR line leaves out the hyperfine field of that order, which would split it.", "The remaining notes are on the crystal's structure and ground state.", "In our tests on oxides, the gap in r²SCAN with a U missed measured ones by 0.5 eV on average, and was about as often too wide as too narrow.", "r²SCAN+U can choose the wrong magnetic order, or give one to a crystal that really has none."], "caution": "Some of these results are doubtful; see the notes after them.", "structure": {"cell": {"a": 5.493, "b": 5.43, "c": 9.44, "beta": 125.4}, "sites": [["La", "4e", 0.254, 0.0171, 0.7501], ["Ni", "2a", 0, 0, 0], ["Co", "2d", 0.5, 0, 0.5], ["O", "4e", 0.1931, 0.0059, 0.2571], ["O", "4e", 0.2731, 0.7242, 0.0348], ["O", "4e", 0.3124, 0.235, 0.0339]], "relaxed_in": "r²SCAN+U (U = 2.4 eV on Ni and 2.3 eV on Co)", "starting_structure": "a calculated one from the Alexandria database"}, "values": {"sites": {"La": {"Vzz_1e21_V_per_m2": -9.6, "asymmetry": 0.09, "isotope": "139La", "quadrupole_coupling_size_MHz": 47.8, "highest_NQR_line_MHz": 10.2}, "Ni": {"Vzz_1e21_V_per_m2": 0.17, "asymmetry": 0.99, "isotope": "61Ni", "quadrupole_coupling_size_MHz": 0.667, "highest_NQR_line_MHz": 0.384}, "Co": {"Vzz_1e21_V_per_m2": 12.5, "asymmetry": 0.13, "Vzz_axis": "at 55° to its shortest bond (to O)", "isotope": "59Co", "quadrupole_coupling_size_MHz": 127, "highest_NQR_line_MHz": 27.1}, "O1": {"Vzz_1e21_V_per_m2": 10.1, "asymmetry": 0.15, "isotope": "17O", "quadrupole_coupling_size_MHz": 6.24, "highest_NQR_line_MHz": 1.86}, "O2": {"Vzz_1e21_V_per_m2": 10.1, "asymmetry": 0.17, "isotope": "17O", "quadrupole_coupling_size_MHz": 6.26, "highest_NQR_line_MHz": 1.87}, "O3": {"Vzz_1e21_V_per_m2": 10.2, "asymmetry": 0.15, "isotope": "17O", "quadrupole_coupling_size_MHz": 6.28, "highest_NQR_line_MHz": 1.88}}}, "ground_state": {"method": "r²SCAN+U", "program": "our DFT code", "energy_above_hull_meV_per_atom": 0, "magnetic_order": "ferromagnetic"}, "notes_on_the_results": {"notes": ["Among the atoms of Co, Vzz lies along 2 different directions.", "By Löwdin's projections, Co's d orbitals hold 7.07 electrons, and dxy + dx²−y² − (dxz + dyz)/2 − dz² is +0.42, with z along the axis of Vzz. These counts move charge from anions to cations, so they compare only between sites with like neighbours, and to about 0.03 electron. A positive imbalance makes Vzz more positive, but uneven p orbitals, which aren't counted, often outweigh it.", "Where the asymmetry is near 1, Vzz's sign and axis say little.", "The remaining notes are on the crystal's structure and ground state.", "The electrons with a U may settle in several states, and this is the lowest that a search found in this cell."]}, "run_times": {"this_property": ["Our DFT code, r²SCAN+U single point with electric field gradients (20 atoms, 200 k-points, spin-polarised): 40 s on 16 vCPUs (AMD EPYC).", "Our DFT code, r²SCAN+U single point (20 atoms, 200 k-points, spin-polarised): 64 s on 16 vCPUs (AMD EPYC).", "Together these used 28 vCPU-minutes."]}}